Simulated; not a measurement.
{"formula": "RbLuMgSe3", "space_group": "Cmcm", "property": "effective masses", "method": {"name": "r²SCAN+rVV10 without spin–orbit coupling or phonons, as the bare bands' conductivity masses, averaged over each edge's carriers at 300 K", "program": "The DFT code and BoltzTraP2 26.3.1", "known_error": "In our tests against HSE06 with spin–orbit coupling, r²SCAN's mean masses were 8% off for the electrons of 12 semiconductors and 13% off for the holes of nine, which were mostly too light."}, "notes": ["A carrier's mass is the harmonic mean over directions.", "The distance to the next band is the least at one k-point, among the states within 0.1 eV of the edge.", "Coordinates of k are in the reciprocal axes of the conventional cell.", "The remaining notes are on the crystal's structure and ground state.", "The gap in r²SCAN+rVV10 is typically 20 to 30% too narrow, by our tests."], "structure": {"cell": {"a": 4.151, "b": 15.085, "c": 10.892}, "sites": [["Rb", "4c", 0, 0.2586, 0.25], ["Lu", "4a", 0, 0, 0], ["Mg", "4c", 0, 0.5398, 0.25], ["Se", "4c", 0, 0.9405, 0.25], ["Se", "8f", 0, 0.3773, 0.5505]], "relaxed_in": "r²SCAN+rVV10", "starting_structure": "a calculated one from the Open Quantum Materials Database"}, "values": {"electron_mass_mₑ": 0.51, "electron_masses_by_direction_mₑ": {"along a": 0.25, "along b": 1.1, "along c": 1.1}, "electron_density_of_states_mass_mₑ": 0.65, "effective_density_of_conduction_states_at_300_K_per_cm3": 1.3e+19, "conduction_bottom_at": "zone-boundary point k = (0, 1, 0)", "distance_to_the_next_conduction_band_eV": 0.32, "hole_mass_mₑ": 1.0, "hole_masses_by_direction_mₑ": {"along a": 0.49, "along b": 2.2, "along c": 2.6}, "hole_density_of_states_mass_mₑ": 1.6, "effective_density_of_valence_states_at_300_K_per_cm3": 5.1e+19, "valence_top_at": "Γ", "distance_to_the_next_valence_band_eV": 0.0}, "ground_state": {"method": "r²SCAN+rVV10", "program": "dft", "energy_above_hull_meV_per_atom": 38, "magnetic_order": "none"}, "run_times": {"this_property": ["r²SCAN+rVV10 single point with band energies, 6 runs (12 atoms, 48 k-points): from 6 s (bands at 42 k-points) to 36 s (bands at 320 k-points) on 16 vCPUs, summing to 2.3 min.", "BoltzTraP2, band interpolation and Boltzmann transport (12 atoms, 7 bands, 710 irreducible k-points): 19 s on 4 vCPUs (AMD EPYC).", "Together these used 38 vCPU-minutes."]}}